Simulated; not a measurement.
{"formula": "NiTa2O6", "space_group": "P4_2/mnm", "property": "sound speeds, the Debye temperature, and rough estimates of the thermal conductivity", "method": {"name": "Christoffel's equation for sound, starting from the crystal as relaxed in LAK", "program": "VASP 6.6.1", "in_general": "The elastic constants, from strained cells in the ground state's own method, give the speeds and the Debye temperature. Cahill's model gives the conductivity of a glass, and Slack's formula a rough one for the crystal, with no scattering calculated and the anharmonicity guessed from Poisson's ratio. In our test on 51 measured crystals, with r²SCAN's elastic constants, Slack's was typically off by a factor of 2.6, either way. The ground state's own program gives the stresses. Our own scripts fit the elastic constants to them, and apply the published formulas."}, "caution": "Some of these results are doubtful; see the notes after them.", "structure": {"cell": {"a": 4.755, "c": 9.187}, "sites": [["Ni", "2a", 0, 0, 0], ["Ta", "4e", 0, 0, 0.3314], ["O", "4f", 0.3108, 0.3108, 0], ["O", "8j", 0.2972, 0.2972, 0.3247]], "relaxed_in": "LAK", "starting_structure": "a measured one from the Crystallography Open Database"}, "values": {"longitudinal_sound_speed_of_a_polycrystal_in_km/s": null, "shear_sound_speed_of_a_polycrystal_in_km/s": null, "Debye_mean_of_the_sound_speeds_in_km/s": null, "highest_sound_speed_in_any_direction_in_km/s": null, "lowest_sound_speed_in_any_direction_in_km/s": null, "acoustic_impedance_of_a_polycrystal_in_MRayl": null, "Debye_temperature_from_the_elastic_constants_in_K": null, "least_lattice_thermal_conductivity_at_300_K_by_Cahill's_model_in_W/(m_K)": null, "lattice_thermal_conductivity_at_300_K_by_Slack's_formula_in_W/(m_K)": null}, "notes_on_the_results": {"notes": ["Sound, from the elastic constants by VASP's LAK: not settled. A strained cell lies 0.2 meV per atom lower than it would if its stress were linear in the strain, so the stresses give no reliable elastic constants. That can happen where a strain lets an open shell's orbitals or spins settle into another state, or where the crystal is near an instability."]}, "run_times": {"this_calculation": ["The learned potential PET-OMat, finite-difference Hessian to precondition DFT's relaxation, 5 runs (18 atoms): 10 to 12 s each on 4 vCPUs (Intel Xeon), summing to 57 s.", "VASP, LAK relaxation in a fixed cell for the elastic constants, 5 runs (18 atoms, 100 k-points, spin-polarised): from 7.1 min (2 steps) to 40 min (7 steps) on 16 vCPUs, summing to 1.9 h.", "Together these used 30 vCPU-hours."]}}